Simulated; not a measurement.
{"formula": "MnVSb2O8", "space_group": "Cmmm", "property": "magnetic ordering temperature, exchange couplings and magnons", "method": {"name": "r²SCAN+U (U = 1.7 eV on Mn and 1 eV on V) fit to collinear orders' energies, with a classical Monte Carlo", "program": "The DFT code and UppASD 6.0.2", "known_error": "On oxides and fluorides with a U it was mostly too low, and came within a quarter of the measured ordering temperature for 7 of 9 in our first test but only 1 of 11 in a second, where it gave 0.1 to 2 times the measured one, and it was far too high for a ferromagnetic iodide."}, "notes": ["These values belong to the calculated collinear order, which may well not be the real one, and another order would have others.", "The couplings are from the energies of collinear orders, with the relaxed crystal held. 20 runs were made, in cells of up to 24 atoms. The k-meshes have 72 to 144 points.", "The model leaves out anisotropy, which can hold a collinear order against a small gain.", "The Curie–Weiss temperature is much rougher than an ordering temperature, and can have the wrong sign where couplings compete.", "A coupling's neighbours are the number of such pairs that an atom of its first site has, on average.", "With a U the couplings and magnons may still be too strong. Classical spins order too low, which can hide that in the temperature.", "The values leave out spin–orbit coupling.", "The remaining notes are on the crystal's structure and ground state.", "In our tests on oxides, the gap in r²SCAN with a U missed measured ones by 0.5 eV on average, and was about as often too wide as too narrow.", "r²SCAN+U can choose the wrong magnetic order, or give one to a crystal that really has none."], "caution": "Some of these results are doubtful; see the notes after them.", "structure": {"cell": {"a": 6.448, "b": 6.785, "c": 6.117}, "sites": [["Mn", "2a", 0, 0, 0], ["V", "2d", 0, 0, 0.5], ["Sb", "4l", 0, 0.5, 0.2472], ["O", "4i", 0, 0.3114, 0], ["O", "4j", 0, 0.3073, 0.5], ["O", "8o", 0.1948, 0, 0.2461]], "relaxed_in": "r²SCAN+U (U = 1.7 eV on Mn and 1 eV on V)", "starting_structure": "a calculated one from the Alexandria database"}, "values": {"neel_temperature_K": null, "mean_field_temperature_K": null, "curie_weiss_temperature_K": -94, "model_keeps_the_order": false, "magnon_bandwidth_meV": null, "mean_spins_with_what_they_induce_μB": {"Mn": 4.0, "V": 2.0}, "chief_couplings": [{"pair": "Mn–V", "distance_Å": 3.06, "neighbours": 2, "spins": "opposed", "J_meV": -7.66}, {"pair": "Mn–V", "distance_Å": 5.59, "neighbours": 8, "spins": "half opposed", "J_meV": 0.15}, {"pair": "Mn–V", "distance_Å": 7.14, "neighbours": 4, "spins": "parallel", "J_meV": -0.14}, {"pair": "Mn–Mn", "distance_Å": 4.68, "neighbours": 4, "spins": "half opposed", "J_meV": -1.15}, {"pair": "Mn–Mn", "distance_Å": 6.12, "neighbours": 2, "spins": "parallel", "J_meV": -0.32}, {"pair": "Mn–Mn", "distance_Å": 6.45, "neighbours": 2, "spins": "opposed", "J_meV": -4.73}, {"pair": "V–V", "distance_Å": 4.68, "neighbours": 4, "spins": "half opposed", "J_meV": -0.16}, {"pair": "V–V", "distance_Å": 6.12, "neighbours": 2, "spins": "parallel", "J_meV": -0.71}, {"pair": "V–V", "distance_Å": 6.45, "neighbours": 2, "spins": "opposed", "J_meV": -0.6}]}, "ground_state": {"method": "r²SCAN+U", "program": "dft", "energy_above_hull_meV_per_atom": 38, "magnetic_order": "antiferromagnetic"}, "notes_on_the_results": {"notes": ["They are fitted to E = −Σ J e·e over pairs of unit vectors, so a positive J favours parallel spins. There are 9 couplings, out to 7.1 Å, which take in those of longer bonds. The fit has no separate term for 2 bonds within that reach, the shortest at 6.78 Å, so their couplings are either missing or taken in by others. The fit misses the energies by 0.06 meV per spin, where those energies span 21 meV per spin.", "All of one atom's couplings add up to: Mn +23.6, V +14.6 meV. In such a sum each counts as positive where it favours this order. In the model, parallel spins lie 21 meV per spin above this order, with the structure held.", "Cooled in UppASD, the model ends in a spiral or canted state, 0.19 meV per spin below this order. That gain is 1.9% of the cooled state's energy. In that state the Mn–Mn pairs at 4.68 Å that are parallel in this order have a mean cosine of −0.14, and the Mn–Mn pairs at 4.68 Å that are opposed in this order have a mean cosine of −0.22.", "In a classical Monte Carlo (UppASD) the cooled state orders at 33 K, against 77 K in mean field. Since that state isn't the collinear order that was calculated, neither of its temperatures is given as a value.", "With the same couplings, quantum spins that all had one S would have mean-field and Curie–Weiss temperatures (S + 1)/S times as large as these classical ones. But the model's moments differ in size, and if the real spins do too, no such factor holds."]}, "run_times": {"this_property": ["r²SCAN+U single point, 18 runs (24 atoms, 72 k-points, spin-polarised): 11 to 26 s each on 16 vCPUs (Intel Xeon), summing to 5.5 min.", "r²SCAN+U single point, 2 runs (12 atoms, 144 k-points, spin-polarised): 15 to 22 s each on 4 vCPUs (Intel Xeon).", "UppASD, classical Heisenberg Monte Carlo temperature scan with the model's ground state (4 spins and 44 couplings per cell, supercells of some thousands of spins): 53 s on 16 vCPUs (AMD EPYC).", "Together these used 1.8 vCPU-hours."]}}